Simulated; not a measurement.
{"formula": "La2CuO4", "space_group": "Cmce", "property": "refractive index and optical absorption", "method": {"name": "r²SCAN by independent particles, moved to HSE06's gap, without excitons, local fields, phonons or spin–orbit coupling", "program": "dft", "known_error": "We have no test on magnets, and in our tests on 54 other crystals with direct gaps over 1.2 eV, it missed the refractive index measured below the gap by 3% on average."}, "notes": ["The onsets share the error of HSE06's gap. In our tests on nine magnetic oxides of copper, HSE06's gap was always wider than the measured one, by 1.4 eV on average.", "Coordinates of k are in the reciprocal axes of the conventional cell.", "The remaining notes are on the crystal's structure and ground state.", "A real form can lie above another if it is made at high pressure or temperature. DFT can also misrank two forms, as r²SCAN puts rutile above anatase, and hcp Co above bcc.", "r²SCAN can choose the wrong magnetic order, or give one to a crystal that really has none."], "caution": "Some of these results are doubtful; see the notes after them.", "structure": {"cell": {"a": 5.313, "b": 13.168, "c": 5.447}, "sites": [["La", "8f", 0, 0.1389, 0.4888], ["Cu", "4a", 0, 0, 0], ["O", "8e", 0.25, 0.4911, 0.25], ["O", "8f", 0, 0.1858, 0.0508]], "relaxed_in": "r²SCAN", "starting_structure": "a measured one from the Crystallography Open Database"}, "values": {"refractive_index_at_long_wavelengths": 2.19, "electronic_permittivity": 4.78, "refractive_index_at_589_nm": 2.27, "refractive_index_at_589_nm_by_polarisation": {"along a": 2.34, "along b": 2.08, "along c": 2.39}, "birefringence_at_long_wavelengths": 0.219, "birefringence_at_589_nm": 0.304, "abbe_number": 16, "onset_of_direct_absorption_at_1_per_μm_eV": 3.49, "onset_above_band_gap_eV": 0.22, "onset_of_direct_absorption_at_10_per_μm_eV": 3.6, "direct_absorption_at_589_nm_per_μm": 0, "efficiency_of_an_ideal_solar_cell_0.5_μm_thick_by_direct_absorption_percent": 1.2}, "measured": ["Measured: electronic permittivity 5."], "ground_state": {"method": "r²SCAN", "program": "dft", "energy_above_hull_meV_per_atom": 25, "magnetic_order": "antiferromagnetic"}, "notes_on_the_results": {"notes": ["Every transition is moved up by 2.49 eV, which makes the least direct gap 3.48 eV, as in HSE06. The band gap in HSE06 is 3.26 eV, and without phonons nothing is absorbed between the two.", "The transition across r²SCAN's least direct gap, at a point near k = (0.53, 0, 0.5), is forbidden or nearly so: its Kane energy 2|p|²/m is under 0.01 eV. No transition at that point up to 3.0 eV higher has a mean Kane energy of 1 eV.", "Some polarisation reaches 1 per μm at 3.48 eV, and at 4.51 eV all of them do, a spread of 1.03 eV. By axis, it is first reached at 3.48 eV along a, 4.51 eV along b and 3.48 eV along c.", "Up to 10 eV, the mean ε₂, smoothed, has peaks of 6.2 at 4.0 eV, 4.1 at 4.6 eV and 5.1 at 8.7 eV.", "The shift exceeds the gap that it corrects, so the strength of the absorption near the edge is uncertain. Where that absorption is strong, the index is uncertain too, even at long wavelengths. In a magnet one shift for all transitions is crude, and those within an ion's own shell, which colour many such crystals, are missing. r²SCAN misplaces the f levels of La, so the transitions from or to them are unreliable.", "The remaining notes are on the crystal's structure and ground state.", "The crystal lies 25 meV per atom above another structure of this formula, one from the Materials Project in space group I4/mmm.", "Without a U, the gap in r²SCAN of a compound with moments on an open d shell can be several times too narrow."]}, "run_times": {"this_property": ["HSE06 single point with band energies (14 atoms, 36 k-points, bands at 6 k-points, spin-polarised): 7.8 min on 16 vCPUs (Intel Xeon).", "r²SCAN single point with independent-particle optics, 2 runs (14 atoms, 200 k-points, spin-polarised): 26 s (1 k-point for the optics, 67 empty bands) and 22 min (90 empty bands) on 16 vCPUs.", "Together these used 8.1 vCPU-hours."]}}